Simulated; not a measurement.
{"formula": "RbKPuF6", "space_group": "P-31c", "property": "effective masses", "method": {"name": "r²SCAN without spin–orbit coupling or phonons, as the bare bands' conductivity masses, averaged over each edge's carriers at 300 K", "program": "The DFT code and BoltzTraP2 26.3.1"}, "notes": ["A carrier's mass is the harmonic mean over directions.", "The distance to the next band is the least at one k-point, among the states within 0.1 eV of the edge.", "The masses are averaged over magnetic domains.", "A density-of-states mass is that of one band with both spins which would hold as many carriers.", "The moments are held in their order, which a real crystal may have lost at 300 K. Another order, even of nearly the same energy, can halve or double a heavy mass.", "Values are capped at 50 mₑ. A heavier mass is only rough, and the interpolation's noise can make it far too light.", "In reality an actinide's 5f bands are much changed by spin–orbit coupling and by correlation, which are left out, so the figures for any edge that is made of them are only a rough guide.", "The remaining notes are on the crystal's structure and ground state.", "A partly filled 5f shell has several states in r²SCAN, and a calculation can end in one that is up to 0.1 eV per atom above the lowest, with another gap and another ranking of the magnetic orders.", "r²SCAN puts the filled 5f levels of plutonium too high and the empty ones too low, so the real gap may be much wider than r²SCAN's, as it was by 1.5 to 2 eV in our tests of three dioxides.", "With spin–orbit coupling a gap in r²SCAN is usually too narrow, so it needn't be nearer the real one than the gap without.", "r²SCAN can choose the wrong magnetic order, or give one to a crystal that really has none."], "caution": "Some of these results are doubtful; see the notes after them.", "structure": {"cell": {"a": 6.643, "c": 10.243}, "sites": [["Rb", "2b", 0, 0, 0], ["K", "2c", "1/3", "2/3", 0.25], ["Pu", "2d", "2/3", "1/3", 0.25], ["F", "12i", 0.0543, 0.393, 0.6386]], "relaxed_in": "r²SCAN", "starting_structure": "a calculated one from the Alexandria database"}, "values": {"electron_mass_mₑ": "over 50", "electron_masses_by_direction_mₑ": {"in the ab plane": "over 50", "along c": "over 50"}, "electron_density_of_states_mass_mₑ": 26, "effective_density_of_conduction_states_at_300_K_per_cm3": 3.3e+21, "conduction_bottom_at": "M", "distance_to_the_next_conduction_band_of_its_spin_eV": 0.0, "distance_to_the_conduction_bottom_of_the_other_spin_eV": 0.96, "hole_mass_mₑ": "over 50", "hole_masses_by_direction_mₑ": {"in the ab plane": "over 50", "along c": "over 50"}, "hole_density_of_states_mass_mₑ": 24, "effective_density_of_valence_states_at_300_K_per_cm3": 2.9e+21, "valence_top_at": "Γ", "distance_to_the_next_valence_band_of_its_spin_eV": 0.0, "distance_to_the_valence_top_of_the_other_spin_eV": 2.77}, "ground_state": {"method": "r²SCAN", "program": "dft", "energy_above_hull_meV_per_atom": 80, "magnetic_order": "ferromagnetic", "kind_of_order_is_decided_in_this_method": false}, "notes_on_the_results": {"notes": ["The conduction band comes within 0.02 eV of its bottom at Γ too.", "Electrons, whose edge lies at M: 360 mₑ in the ab plane and 1300 along c, with a harmonic mean of 480. Their band comes within 0.02 eV of that edge at Γ, where the gap counts as direct. Their density-of-states mass, that of one band with both spins which would hold as many carriers as all their valleys do, is 25.9 mₑ. At the edge's own wavevector, the next band of its spin lies 0.01 eV higher. Among the states within 0.1 eV of the edge, that vertical distance falls to zero. The other spin's edge lies about 0.96 eV higher.", "Holes, whose edge lies at Γ: 640 mₑ in the ab plane and 430 along c, with a harmonic mean of 550. Their density-of-states mass, that of one band with both spins which would hold as many carriers as all their valleys do, is 23.9 mₑ. At the edge's own wavevector, the next band of its spin lies 0.02 eV lower. Among the states within 0.1 eV of the edge, that vertical distance falls to zero. The other spin's edge lies about 2.77 eV lower.", "HSE06 puts the valence top at M, so the holes' masses may differ from these.", "The gap of these bands, 1.49 eV, is well under HSE06's, 4.00, so their edges may be other states than the real ones, or have other shapes.", "The interpolation failed our checks on a uniform k-mesh of 128 points, so these masses are from one of 360, with any finer points near the band edges.", "A check of the slopes at some points suggests that the interpolation makes the holes about 12% too heavy.", "The remaining notes are on the crystal's structure and ground state.", "The ground state's moments on plutonium are the spins alone, without the orbital moments that spin–orbit coupling brings. The real moments on plutonium, and their order, may be quite different, or they may vanish.", "The magnetic order is undecided, since the lowest states are too close to rank with confidence.", "A distortion to a lower symmetry strains the crystal by up to 1.2% and shifts atoms by up to 0.04 Å, which is averaged out in the structure that is given."], "on_the_method": {"known_error": "We have no test on magnets or on bands as narrow as its electrons' and holes', whose masses depend strongly on the functional, and whose real carriers often hop as small polarons."}}, "run_times": {"this_property": ["r²SCAN single point with band energies, 10 runs (18 atoms, 108 k-points, spin-polarised): from 57 s (bands at 40 k-points) to 3.7 min (bands at 320 k-points) on 16 vCPUs, summing to 20 min.", "BoltzTraP2, band interpolation and Boltzmann transport, 2 runs (18 atoms, 10 bands): 4 s (44 irreducible k-points) and 5 s (109 irreducible k-points) on 4 vCPUs (AMD EPYC).", "Together these used 5.3 vCPU-hours."]}}